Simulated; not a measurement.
{"formula": "SnP2N4", "space_group": "Cmm2", "property": "surface energy and band edges", "of": {"face": "(1 0 0)", "terminations": ["4 P, with SnN6 at 0.16 Å beneath it as cut", "Sn4N4, with 4 P at 1.48 Å beneath it as cut"]}, "method": {"name": "r²SCAN on a slab", "program": "dft"}, "notes": ["The slab's two sides differ, so its energy and stress are their means, and any pair of numbers is in the order of the terminations.", "The slab is bare and stoichiometric. A learned potential (PET-OMat) chose its cut.", "The values leave out spin–orbit coupling.", "The remaining notes are on the crystal's structure and ground state.", "The gap in r²SCAN is typically 20 to 30% too narrow, by our tests."], "caution": "Some of these results are doubtful; see the notes after them.", "values": {"mean_surface_energy_J_per_m2": null, "ionisation_energy_eV": null, "electron_affinity_eV": null}, "structure": {"cell": {"a": 11.743, "b": 11.845, "c": 8.249}, "sites": [["Sn", "4d", 0.1478, 0, 0], ["Sn", "4e", 0, 0.1492, 0.2921], ["Sn", "4e", 0, 0.349, 0.7813], ["P", "4c", 0.25, 0.25, 0.3981], ["P", "4c", 0.25, 0.25, 0.8948], ["P", "8f", 0.124, 0.3778, 0.1465], ["P", "8f", 0.1284, 0.1237, 0.6404], ["N", "4d", 0.1421, 0, 0.7278], ["N", "4d", 0.3571, 0, 0.2188], ["N", "4e", 0, 0.1443, 0.5646], ["N", "4e", 0, 0.3536, 0.0592], ["N", "8f", 0.1364, 0.2158, 0.7915], ["N", "8f", 0.1377, 0.2791, 0.2833], ["N", "8f", 0.2168, 0.1399, 0.4991], ["N", "8f", 0.2179, 0.3633, 0.9974]], "relaxed_in": "r²SCAN", "starting_structure": "a calculated one from the Open Quantum Materials Database", "slab": {"atoms": 126, "thickness_A": 17.6, "surface_cell": {"a": 8.25, "b": 11.85, "gamma": 90.0}}}, "ground_state": {"method": "r²SCAN", "program": "dft", "energy_above_hull_meV_per_atom": 0, "magnetic_order": "none"}, "notes_on_the_results": {"notes": ["As cut, the slab has an electric field inside, from a polar cut or from charge that passes between its sides, and it wasn't relaxed. Another termination of this face needn't have one. Such a field tilts a slab's levels, and makes its energy depend on its thickness. So its figures are unreliable, and none is given as a value.", "The cut breaks 4.1 P–N (1.65 Å) and 4.1 Sn–N (2.23 to 2.25 Å) bonds per nm², for the two new faces together."], "on_the_method": {"known_error": "None applies, since it gives no value."}}, "run_times": {"this_property": ["The learned potential PET-OMat, first guess at the structure, which DFT may not use (42 atoms): 15 s on 4 vCPUs (AMD EPYC).", "The learned potential PET-OMat, screening and relaxations of candidate slabs, 4 runs (at most 128 atoms): from 1.9 min (1 face) to 10 min (12 faces) on 16 vCPUs, summing to 18 min.", "r²SCAN single point, 23 runs: from 24 s (84 atoms, 4 k-points, cell with vacuum) to 4.9 min (126 atoms, 35 k-points, cell with vacuum) on 16 vCPUs, summing to 40 min.", "r²SCAN single point, 4 runs (42 atoms): from 35 s (3×3×3 k-mesh) to 48 s (30 k-points) on 4 vCPUs (Intel Xeon), summing to 2.6 min.", "r²SCAN relaxation in a fixed cell, 6 runs (cell with vacuum): from 21 s (84 atoms, 4 k-points, 6 steps) to 91 s (84 atoms, 4 k-points, 11 steps) on 16 vCPUs, summing to 5.5 min.", "r²SCAN single point with band energies, 3 runs (126 atoms, cell with vacuum): from 2.6 min (6 k-points, bands at 14 k-points) to 3.5 min (9 k-points, bands at 20 k-points) on 16 vCPUs, summing to 9.1 min.", "r²SCAN single point with band energies (42 atoms, 3×3×3 k-mesh, bands at 1 k-point): 61 s on 4 vCPUs (Intel Xeon).", "HSE06 single point with band energies, 2 runs (42 atoms, 3×3×3 k-mesh): 39 s (bands at 1 k-point) and 60 s (bands at 4 k-points) on 32 vCPUs.", "HSE06 single point, 3 runs (84 atoms, 4 k-points, cell with vacuum): 2.1 to 3.6 min each on 16 vCPUs, summing to 8.0 min.", "Together these used 23 vCPU-hours.", "These runs were for 7 cuts of its faces together."]}}